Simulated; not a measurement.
{"formula": "SrVO3", "space_group": "Pm-3m", "property": "relaxed structure and formation energy", "method": {"name": "r²SCAN", "program": "dft", "known_error": "On oxides and halides in our tests, it missed measured formation enthalpies by 0.07 eV per atom and volumes by 1% on average."}, "notes": ["A learned potential took the relaxation's first steps, and DFT finished it. No distortion of lower symmetry was looked for, except any that an order of spins or orbitals brings, so the crystal may be unstable against one.", "The hull is built from a list of measured and predicted phases of these elements, in the same method. Most of those were relaxed by a learned potential and then loosely by DFT, which in a few left the potential's cell as it was.", "In our tests the cohesive energies of 22 transition metals missed by 0.4 eV per atom on average, and a compound carries its elements' errors in proportion.", "The states at the Fermi level are averaged over about 0.1 eV.", "The formation energy is relative to fcc Sr (ferromagnetic in r²SCAN, unlike the real metal; the moments lower it by about 8 meV per atom), bcc V and O₂ molecules.", "The relaxed crystal is itself among the listed phases, one from the Materials Project.", "Without a U, r²SCAN can turn an insulating oxide or halide with moments into a metal.", "r²SCAN can give a metal moments that are too large, or that the real one lacks, and can choose the wrong order."], "caution": "Some of these results are doubtful; see the notes after them.", "values": {"formation_energy_eV_per_atom": -3.037, "energy_above_hull_meV_per_atom": 0, "cohesive_energy_eV_per_atom": 6.04, "band_gap_eV": 0.0, "states_at_fermi_level_per_eV_per_atom": 0.27, "unenhanced_sommerfeld_coefficient_mJ_per_K2_per_mol_of_atoms": 0.64, "density_g_per_cm3": 5.47, "volume_Å3_per_atom": 11.33, "magnetic_order": "ferromagnetic", "kind_of_order_is_decided_in_this_method": true, "net_moment_μB_per_formula_unit": 1.0, "dimensions_of_bonding": 3, "is_polar": false, "nearest_neighbours_Å": {"V–O": 1.92, "Sr–O": 2.72}, "neighbours": {"Sr": "12 O at 2.72 Å [SrO₁₂ cuboctahedron]", "V": "6 O at 1.92 Å [VO₆ octahedron]", "O": "2 V at 1.92 Å (180° apart) and 4 Sr at 2.72 Å"}, "shortest_distances_of_other_pairs_Å": {"Sr–V": 3.33, "Sr–Sr": 3.84, "V–V": 3.84}, "lowest_mixture_of_other_formulas": [{"formula": "Sr3V2O8", "space_group": "R-3m", "share_of_atoms": 0.503, "formation_energy_eV_per_atom": -3.125, "structure_is_from": "the Materials Project"}, {"formula": "Sr4V3O10", "space_group": "I4/mmm", "share_of_atoms": 0.329, "formation_energy_eV_per_atom": -3.044, "structure_is_from": "the Materials Project"}, {"formula": "SrV10O15", "space_group": "Cmce", "share_of_atoms": 0.168, "formation_energy_eV_per_atom": -2.672, "structure_is_from": "the Materials Project"}], "energy_above_that_mixture_meV_per_atom": -15}, "measured": ["Measured at an unlisted temperature: a = 3.841 Å (Materials Research Bulletin, 1999; COD 1512117). The relaxed volume is the same.", "Measurements find no magnetic order (quoted by Varignon et al., Nature Communications, 2019).", "The measured resistivity is 26 μΩ cm, at 300 K, on a single crystal (quoted by Oka et al., arXiv:1512.03588, 2015).", "The measured Sommerfeld coefficient is 8.18 mJ/K² per mole of formula units, from about 0.5 to 20 K, by heat-pulse calorimetry, on a polycrystal (Inoue et al., arXiv:cond-mat/9801073, 1998).", "The measured binding energy of the core level of its O atoms is 529.7 eV, for the 1s line, counted from the Fermi level, at room temperature, by x-ray photoemission, on a film (Lin et al., arXiv:1507.01507, 2015).", "Measured: Sommerfeld coefficient 1.64 mJ/(K² mol of atoms) (from about 0.5 to 20 K, by heat-pulse calorimetry, on a polycrystal).", "Measured: volume 11.35 Å³/atom (diffraction).", "Measured: volume 11.32 Å³/atom (diffraction)."], "structure": {"cell": {"a": 3.841}, "sites": [["Sr", "1a", 0, 0, 0], ["V", "1b", 0.5, 0.5, 0.5], ["O", "3c", 0, 0.5, 0.5]], "relaxed_in": "r²SCAN", "before_relaxation": {"source": "a measured one from the Crystallography Open Database", "space_group": "Pm-3m", "cell": {"a": 3.841}, "sites": [["Sr", "1a", 0, 0, 0], ["V", "1b", 0.5, 0.5, 0.5], ["O", "3c", 0, 0.5, 0.5]]}}, "notes_on_the_results": {"notes": ["Learned potentials relaxed some other structures of this formula and put them higher, and DFT didn't calculate them. The nearest are in space groups P6_3/mmc and Cmcm, and are estimated to lie about 60 and 100 meV per atom higher.", "The V ions lie on a symmetry axis and, by a rough count from the net moment, may have their d level partly filled, and no run started from a Jahn–Teller distortion that alternates from ion to ion. So r²SCAN could have missed a gap that needs such a distortion, or an order of the orbitals or charges."]}, "run_times": {"relaxation_and_ground_state": ["r²SCAN single point, 11 runs: from 1 s (5 atoms, 500 k-points, light settings) to 19 s (5 atoms, 864 k-points, spin-polarised, light settings) on 4 vCPUs (Intel Xeon), summing to 90 s.", "r²SCAN single point, 3 runs (spin-polarised): from 10 s (10 atoms, 1,024 k-points) to 51 s (20 atoms, 512 k-points) on 16 vCPUs, summing to 89 s.", "r²SCAN relaxation (5 atoms, 686 k-points, spin-polarised, 5 steps): 17 s on 4 vCPUs (Intel Xeon).", "r²SCAN relaxation, 3 runs (spin-polarised): from 18 s (10 atoms, 384 k-points, 6 steps) to 84 s (20 atoms, 512 k-points, 8 steps) on 16 vCPUs, summing to 2.4 min.", "r²SCAN single point with band energies, 2 runs (5 atoms, 2,048 k-points, spin-polarised): 11 s (bands at 4 k-points) and 23 s (bands at 140 k-points) on 4 vCPUs (Intel Xeon).", "Together these used 71 vCPU-minutes."]}}